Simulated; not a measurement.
{"subject": "GaN with In on 2.78% of the Ga sites (1.2×10²¹ cm⁻³)", "series": ["Dopants on 2.78% of the Ga sites of GaN (1.2×10²¹ cm⁻³)", "In on Ga in GaN"], "host": {"name": "GaN", "space_group": "P6_3mc", "conventional_vectors_ang": {"a": [1.592, 2.757, 0.0], "b": [1.592, -2.757, 0.0], "c": [0.0, 0.0, -5.184]}, "about": "Its lattice was relaxed beforehand in our DFT code, with r²SCAN.", "conduction_edge_at": "Γ", "valence_edge_at": "Γ"}, "cell": {"about": "One neutral dopant in a periodic cell with the undoped lattice, so the dopants form an ordered array, all of them substitutional, with no pairs, clusters or compensating defects. It doesn't show whether so much can be dissolved, or how much of it would be active in a real sample. In particular, one neutral dopant can't form a negative DX centre by taking another's electron.", "formula": "Ga35N36In", "nearest_dopants_apart_ang": 9.6, "vectors_ang": [[4.776, -8.272, 0.0], [-4.776, -8.272, 0.0], [0.0, 0.0, -10.369]]}, "structure": {"method": "r²SCAN in VASP 6.6.1 (our patched build), on a k-mesh of 3×3×3, through Γ, with our own optimiser. PBEsol first relaxed 6 starts with no symmetry in a cell of 72 atoms: the dopant on its site, with its neighbours moved out or in, with a bond broken in either of two ways, and shaken. r²SCAN then relaxed the lowest few there, each with the symmetry that it nearly had, and the best once more with no symmetry and a bond stretched. A form with less symmetry is taken only if it's lower by about 0.03 eV. In r²SCAN, a dopant whose valence differs from the replaced atom's began with a moment, and unless one is given lost it, or was lower without it. A hybrid's own relaxation, which wasn't run, might trap a carrier that this leaves free.", "site": "Ga site, beside 4 N", "point_group": "3m", "keeps_the_site's_symmetry": true, "dopant's_move_ang": 0.01, "bonds_ang": ["N 2.094", "N 2.094", "N 2.094", "N 2.108"], "the_replaced_atom's_bonds_ang": ["N 1.946", "N 1.946", "N 1.946", "N 1.954"], "atoms_near_the_dopant_ang": ["In 0.000 0.000 0.000", "N 0.000 1.975 -0.696", "N -1.711 -0.988 -0.696", "N 1.711 -0.988 -0.696", "N 0.000 0.000 2.108", "Ga -1.609 -2.777 -0.006", "Ga 1.600 2.781 -0.006", "Ga 1.609 -2.777 -0.006", "Ga 3.209 -0.005 -0.006", "Ga -1.601 2.781 -0.006", "Ga -3.209 -0.005 -0.006", "N 0.000 0.000 -3.214", "Ga 0.000 1.856 2.629", "Ga -1.608 -0.928 2.629", "Ga 1.608 -0.928 2.629", "Ga 0.000 1.864 -2.626", "Ga -1.614 -0.932 -2.626", "Ga 1.614 -0.932 -2.626", "N 0.000 -3.674 -0.643", "N 3.182 1.837 -0.643", "N -3.182 1.837 -0.643", "N -1.592 -2.754 1.950", "N 1.589 2.756 1.950", "N 1.592 -2.754 1.950", "N 3.181 -0.001 1.950", "N -1.589 2.756 1.950", "N -3.181 -0.001 1.950"]}, "lattice_strain": {"method": "r²SCAN in VASP 6.6.1 (our patched build): the doped cell's stress, less the undoped cell's and corrected for the plane waves' cutoff and the forces left on its atoms, over the host's stiffness. This is the strain that would free the cell, to first order, averaged over the dopant's orientations. It includes the free carriers' own effect. The bands below are at the undoped lattice, and the gap's further change is the undoped host's under this strain, in r²SCAN.", "known_error": "Against measured lattices, for 17 dopants in Si, Ge, diamond, GaAs, GaSb and two oxides, the median error in the strain over the dopants' density was 0.25 Å³, or 9%, with every sign right, which passed our check. In those oxides, Nb's in SrTiO₃ was 1% too large, and Sn's in In₂O₃ 37% too small. It has no layered host.", "mean_linear_strain_percent": 0.298, "by_axis_percent": {"across c": 0.306, "along c": 0.283}, "linear_strain_over_the_dopants'_density_ang3": 2.44, "gap's_further_change_eV": -0.061}, "bands": {"method": "Each method is a self-consistent run in VASP 6.6.1 (our patched build) on the structure above, with a Gaussian smearing of 0.08 eV and no spin–orbit coupling. Our own script unfolds its orbitals by projecting them on the host's Bloch states. A doped cell's band edge is where most of the weight of the host's edge state has gone, so the dopant's own states may lie in the gap beyond it. Where the dopant splits degenerate states, an edge or valley is the mean of those that fold onto one k-point of the cell. Changes are from the same cell with no dopant, and an edge's own shift is against the mean potential at the cores of the host's atoms beyond the dopant's neighbours. A share on an atom is that of the weight within all the atoms' spheres. Carriers count as free where over half of their orbital (or 35%, if that gives a whole number of them) lies on the host's few states nearest the edge, or nearly all on its nearest dozen, and the edge itself holds some. Two filled orbitals that share one such state evenly count as one. The plane waves reach 430 eV, with the PAW files Ga_d_GW, In_d_GW and N_GW. The array folds host states near the conduction edge onto each other, and the dopant's self-consistent potential mixes them. The scattering potential is the root-mean-square matrix element between those that first become nearly level, about 1.21 eV from the edge and 0.61 Å⁻¹ apart, times the cell's volume. Where a second band is nearly level at the same wavevector, the mean includes the element with it too, which may be zero by symmetry. In the Born approximation the rate of scattering between them goes as its square. It isn't a mobility, and says nothing of scattering between other states. It's left out where the dopant mixes them strongly with further levels.", "known_error": "For 11 isovalent dopants in tetrahedral hosts and In₂O₃, HSE06's change of gap, with the lattice free, always had the measured sign, and a median error of 0.02 eV, or 18% (15 to 34% in the meta-GGAs). It missed our check on the differences between one host's dopants. In our tests on F in ZnO and Al in Si, a cutoff of 620 eV with finer grids moved the meta-GGAs' change of gap, Fermi level and mass by at most 1%. For Al in 54 atoms of Si, a finer k-mesh moved HSE06's by 3%, 1% and under 1%. The array's shape matters. For 147 dopants in two shapes of cell, scaled to one concentration, r²SCAN's change of gap differed by a median of 0.012 eV (28% of it), and for one in ten by over 0.04 eV, or more than its own size. ", "HSE06, a screened hybrid": {"k_mesh": "2×2×2, shifted off Γ", "spin": "It was run without spin.", "outcome": "It gives no free carriers.", "undoped_gap_eV": 3.199, "gap_change_eV": -0.054, "conduction_edge": {"shift_eV": -0.037, "weight_kept_percent": 100, "on_the_dopant_percent": 2.4}, "valence_edge": {"shift_eV": 0.017, "weight_kept_percent": 97, "on_the_dopant_percent": 1.4}, "gap_between_the_cell's_filled_and_empty_bands_at_the_k_points_run_eV": 3.144, "conduction_band_at_the_level_that_one_electron_for_each_dopant_would_reach": {"slope_over_the_undoped_band's": 0.99, "with_only_the_seven_nearest_put_down_to_the_array": 0.99, "with_the_array's_own_slowing": 0.98, "weight_kept_percent": 98, "on_the_dopant_percent": 3.0, "mostly_in_its_shell": "s", "on_the_replaced_atom_when_undoped_percent": 1.0}, "scattering_potential_for_electrons_eV_ang3": 43.0}, "r²SCAN, a meta-GGA": {"k_mesh": "4×4×4, shifted off Γ", "spin": "It was run without spin.", "outcome": "It gives no free carriers.", "undoped_gap_eV": 2.327, "gap_change_eV": -0.052, "conduction_edge": {"shift_eV": -0.033, "weight_kept_percent": 100, "on_the_dopant_percent": 2.6}, "valence_edge": {"shift_eV": 0.019, "weight_kept_percent": 97, "on_the_dopant_percent": 1.4}, "gap_between_the_cell's_filled_and_empty_bands_at_the_k_points_run_eV": 2.274, "conduction_band_at_the_level_that_one_electron_for_each_dopant_would_reach": {"slope_over_the_undoped_band's": 0.99, "with_only_the_seven_nearest_put_down_to_the_array": 0.99, "with_the_array's_own_slowing": 0.98, "weight_kept_percent": 98, "on_the_dopant_percent": 3.1, "mostly_in_its_shell": "s", "on_the_replaced_atom_when_undoped_percent": 1.0}, "scattering_potential_for_electrons_eV_ang3": 38.0}, "TASK, a meta-GGA made for band gaps": {"k_mesh": "4×4×4, shifted off Γ", "spin": "It was run without spin.", "outcome": "It gives no free carriers.", "undoped_gap_eV": 2.987, "gap_change_eV": -0.061, "conduction_edge": {"shift_eV": -0.041, "weight_kept_percent": 100, "on_the_dopant_percent": 2.1}, "valence_edge": {"shift_eV": 0.02, "weight_kept_percent": 97, "on_the_dopant_percent": 1.4}, "gap_between_the_cell's_filled_and_empty_bands_at_the_k_points_run_eV": 2.925, "conduction_band_at_the_level_that_one_electron_for_each_dopant_would_reach": {"slope_over_the_undoped_band's": 0.99, "with_only_the_seven_nearest_put_down_to_the_array": 0.99, "with_the_array's_own_slowing": 0.98, "weight_kept_percent": 98, "on_the_dopant_percent": 2.7, "mostly_in_its_shell": "s", "on_the_replaced_atom_when_undoped_percent": 1.0}, "scattering_potential_for_electrons_eV_ang3": 45.0}, "LAK, a meta-GGA made for gaps and bonding": {"k_mesh": "4×4×4, shifted off Γ", "spin": "It was run without spin.", "outcome": "It gives no free carriers.", "undoped_gap_eV": 2.704, "gap_change_eV": -0.054, "conduction_edge": {"shift_eV": -0.035, "weight_kept_percent": 100, "on_the_dopant_percent": 2.6}, "valence_edge": {"shift_eV": 0.019, "weight_kept_percent": 97, "on_the_dopant_percent": 1.4}, "gap_between_the_cell's_filled_and_empty_bands_at_the_k_points_run_eV": 2.649, "conduction_band_at_the_level_that_one_electron_for_each_dopant_would_reach": {"slope_over_the_undoped_band's": 0.99, "with_only_the_seven_nearest_put_down_to_the_array": 0.99, "with_the_array's_own_slowing": 0.98, "weight_kept_percent": 98, "on_the_dopant_percent": 3.3, "mostly_in_its_shell": "s", "on_the_replaced_atom_when_undoped_percent": 1.0}, "scattering_potential_for_electrons_eV_ang3": 41.0}, "agreement": "The methods agree on the number of free carriers. At the undoped lattice the gap narrows in HSE06, r²SCAN, TASK and LAK."}, "run_times": ["PBEsol relaxation of a doped cell in VASP, 6 runs (72 atoms): 246 to 399 s each on 8 vCPUs (AMD EPYC).", "r²SCAN relaxation of a doped cell in VASP, 2 runs (72 atoms): 986 to 2,301 s each on 32 vCPUs (AMD EPYC).", "r²SCAN stress of the doped cell in VASP (72 atoms): 1,739 s on 16 vCPUs (Intel Xeon).", "r²SCAN stress of the undoped cell in VASP (72 atoms): 1,256 s on 16 vCPUs (AMD EPYC).", "r²SCAN bands of the doped cell in VASP (72 atoms): 784 s on 32 vCPUs (Intel Xeon).", "r²SCAN bands of the undoped cell in VASP (72 atoms): 495 s on 32 vCPUs (AMD EPYC).", "TASK bands of the doped cell in VASP (72 atoms): 1,049 s on 32 vCPUs (AMD EPYC).", "TASK bands of the undoped cell in VASP (72 atoms): 586 s on 32 vCPUs (AMD EPYC).", "LAK bands of the doped cell in VASP (72 atoms): 825 s on 32 vCPUs (AMD EPYC).", "LAK bands of the undoped cell in VASP (72 atoms): 437 s on 32 vCPUs (AMD EPYC).", "HSE06 bands of the doped cell in VASP (72 atoms): 4,718 s on 32 vCPUs (Intel Xeon).", "HSE06 bands of the undoped cell in VASP (72 atoms): 3,300 s on 32 vCPUs (AMD EPYC)."]}